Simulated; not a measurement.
{"formula": "Li3Sc(BO3)2", "space_group": "P2_1/c", "property": "relaxed structure and formation energy", "method": {"name": "r²SCAN", "program": "dft", "known_error": "On oxides and halides in our tests, it missed measured formation enthalpies by 0.07 eV per atom and volumes by 1% on average. Its competing phases and elements may have used one too. Put on one zero, their energies agreed within 0.13 meV per atom in nine of ten, but about one magnetic run in fifty ended in another state."}, "notes": ["A learned potential took the relaxation's first steps, and DFT finished it. No distortion of lower symmetry was looked for, except any that an order of spins or orbitals brings, so the crystal may be unstable against one.", "The hull is built from a list of measured and predicted phases of these elements, in the same method. Most of those were relaxed by a learned potential and then loosely by DFT, which in a few left the potential's cell as it was.", "In our tests the cohesive energies of 22 transition metals missed by 0.4 eV per atom on average, and a compound carries its elements' errors in proportion.", "A label such as Li1 counts that element's sites, in the structure's order.", "The formation energy is relative to bcc Li, hcp Sc (ferromagnetic in r²SCAN, unlike the real metal; the moments lower that metal by about 40 meV per Sc atom), α-rhombohedral B and O₂ molecules.", "Our list of phases has no other structure of this formula, so none was compared.", "The gap in r²SCAN is typically 20 to 30% too narrow, by our tests."], "values": {"formation_energy_eV_per_atom": -2.795, "energy_above_hull_meV_per_atom": 0, "cohesive_energy_eV_per_atom": 5.98, "band_gap_eV": 5.28, "gap_is_direct": false, "least_direct_gap_eV": 5.31, "density_g_per_cm3": 2.65, "volume_Å3_per_atom": 9.58, "magnetic_order": "none", "dimensions_of_bonding": 3, "is_polar": false, "nearest_neighbours_Å": {"B–O": 1.37, "Li–O": 1.89, "Sc–O": 2.09}, "neighbours": {"Li1": "4 O (2 at 1.99 and 2 at 2.10 Å) [LiO₄ square, angles 84 to 96°; 2 more O at 2.81 Å]", "Li2": "4 O at 1.89 to 2.09 Å [LiO₄, with angles of 92 to 124°; 2 more O at 2.80 to 2.83 Å]", "Sc": "6 O (2 at 2.09, 2 at 2.11 and 2 at 2.12 Å) [ScO₆ octahedron, angles 82 to 98°]", "B": "3 O (1 at 1.37 and 2 at 1.38 Å)", "O1, O2 and O3": "1 B at 1.37 to 1.38 Å, 2 Li at 1.89 to 2.10 Å and 1 Sc at 2.09 to 2.12 Å"}, "shortest_distances_of_other_pairs_Å": {"Li–Sc": 2.83, "Li–Li": 2.84}, "lowest_mixture_of_other_formulas": [{"formula": "LiBO2", "space_group": "I-42d", "share_of_atoms": 0.5, "formation_energy_eV_per_atom": -2.562, "structure_is_from": "the Materials Project"}, {"formula": "Li3BO3", "space_group": "P2_1/c", "share_of_atoms": 0.292, "formation_energy_eV_per_atom": -2.42, "structure_is_from": "the Materials Project"}, {"formula": "Sc2O3", "space_group": "Ia-3", "share_of_atoms": 0.208, "formation_energy_eV_per_atom": -3.857, "structure_is_from": "the Materials Project"}], "energy_above_that_mixture_meV_per_atom": -5}, "measured": ["Measured at 293 K: a = 4.783 Å, b = 5.954 Å, c = 9.410 Å and β = 119.84° (Mao et al., Acta Crystallographica E, 2008; COD 2218562). The relaxed volume is 1.1% smaller. In the measured cell, the relaxed fractional coordinates put every atom within 0.03 Å of its measured place.", "Measured: volume 9.69 Å³/atom (293 K, diffraction)."], "structure": {"cell": {"a": 4.764, "b": 5.928, "c": 9.383, "beta": 119.84}, "sites": [["Li", "2a", 0, 0, 0], ["Li", "4e", 0.3128, 0.2509, 0.2965], ["Sc", "2c", 0, 0, 0.5], ["B", "4e", 0.3908, 0.6931, 0.3757], ["O", "4e", 0.1224, 0.7357, 0.3898], ["O", "4e", 0.3072, 0.2477, 0.4966], ["O", "4e", 0.3709, 0.5832, 0.2412]], "relaxed_in": "r²SCAN", "before_relaxation": {"source": "a measured one from the Crystallography Open Database", "space_group": "P2_1/c", "cell": {"a": 4.783, "b": 5.954, "c": 9.41, "beta": 119.84}, "sites": [["Li", "2a", 0, 0, 0], ["Li", "4e", 0.3121, 0.2487, 0.2977], ["Sc", "2c", 0, 0, 0.5], ["B", "4e", 0.3895, 0.6955, 0.3746], ["O", "4e", 0.1227, 0.7385, 0.3897], ["O", "4e", 0.3083, 0.2462, 0.4982], ["O", "4e", 0.3675, 0.5869, 0.2395]]}}, "notes_on_the_results": {"notes": ["Through its 4 O, Li1 shares edges with 2 Sc, and corners with 4 Li (Li–O–Li 92 to 111°) and 4 B. Through its 4 O, Li2 shares an edge with 1 Sc, and corners with 4 Li (Li–O–Li 92 to 136°), 2 Sc and 4 B. Through its 6 O, Sc shares edges with 4 Li, and corners with 4 Li and 6 B. Through its 3 O, B shares corners with 6 Li and 3 Sc.", "The relaxed crystal is itself among the listed phases, one from the Materials Project, and the Materials Project or the COD lists a sample in its space group.", "No moments survive from a start with parallel spins.", "The band gap is indirect, from the zone-boundary point k = (0.5, 0, 0) to Γ. The least direct gap lies at the zone-boundary point k = (0.5, 0, 0). Here k is in the reciprocal axes of the conventional cell."]}, "run_times": {"relaxation_and_ground_state": ["r²SCAN single point (24 atoms, 40 k-points, spin-polarised): 13 s on 4 vCPUs (AMD EPYC).", "r²SCAN single point (24 atoms, 180 k-points): 9 s on 16 vCPUs (AMD EPYC).", "r²SCAN relaxation (24 atoms, 40 k-points, 6 steps): 7 s on 16 vCPUs (AMD EPYC).", "r²SCAN single point with band energies (24 atoms, 40 k-points, bands at 94 k-points): 8 s on 16 vCPUs (AMD EPYC).", "r²SCAN single point with band energies, 2 runs (24 atoms, 40 k-points): 10 s (bands at 10 k-points) and 12 s (bands at 21 k-points) on 4 vCPUs (AMD EPYC).", "Together these used 8.7 vCPU-minutes."]}}